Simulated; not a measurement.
{"formula": "KNaNdTaO5", "space_group": "P4/nmm", "property": "elastic stiffness", "method": {"name": "r²SCAN, from the stresses under strains of about 1% with the atoms relaxed, at 0 K", "program": "our DFT code", "known_error": "In our tests of r²SCAN on semiconductors and insulators without moments, the bulk modulus was typically 6% from the measured one (167 crystals), and the shear modulus 4%, mostly too high (57)."}, "notes": ["The constants are the independent ones, in Voigt's notation, with x along a and y in the plane of a and b.", "The first three moduli are a polycrystal's, as Hill's means of Reuss's and Voigt's bounds, and they give the sound speeds and the Debye temperature. The hydrostatic bulk modulus is a single crystal's, in the limit of zero pressure. The minimum conductivity is Cahill's estimate of what vibrations alone would carry in the same solid fully disordered, at high temperature, and isn't the crystal's.", "An elastically stable crystal can still have unstable vibrations.", "With 4f held in the core, any softening from those electrons' order or their response to a strain is left out. In our tests on 19 such crystals of trivalent lanthanides, eight of them elements, the bulk modulus was typically 4% from the measured one.", "The values leave out spin–orbit coupling.", "The remaining notes are on the crystal's structure and ground state.", "Nd is calculated as trivalent, with its 4f electrons held in the core, so their moment and levels are left out. Its PAW file is pslibrary's, regenerated with an added f projector that was set by agreement with VASP.", "The gap in r²SCAN is usually too narrow, but the 4f levels that are left out, above all Pr's and Tb's, can really lie inside a wide gap, and make the real one narrower still.", "The ground state's values with spin–orbit coupling are our DFT code's without it, plus the changes that VASP finds in r²SCAN, since our DFT code can't add it with our PAW files that hold 4f electrons in the core."], "values": {"bulk_modulus_GPa": 83.6, "shear_modulus_GPa": 41.0, "young_modulus_GPa": 106, "poisson_ratio": 0.29, "elastically_stable": true, "elastic_constants_GPa": {"C11": 191, "C12": 39.4, "C13": 47.3, "C33": 117, "C44": 32.3, "C66": 31.0}, "density_g_per_cm3": 5.71, "hydrostatic_bulk_modulus_GPa": 81.8, "bulk_modulus_bounds_GPa": [81.8, 85.3], "shear_modulus_bounds_GPa": [38.5, 43.5], "universal_anisotropy_index": 0.7, "bulk_over_shear_modulus": 2.04, "young_moduli_along_x_y_z_GPa": [170, 170, 97.6], "linear_compressibilities_along_x_y_z_per_TPa": [3.09, 3.09, 6.05], "longitudinal_sound_speed_km_per_s": 4.92, "transverse_sound_speed_km_per_s": 2.68, "mean_sound_speed_km_per_s": 2.99, "debye_temperature_K": 360, "minimum_lattice_thermal_conductivity_W_per_m_K": 0.94}, "structure": {"origin_choice": 2, "cell": {"a": 5.742, "c": 8.246}, "sites": [["K", "2a", 0.75, 0.25, 0], ["Na", "2c", 0.25, 0.25, 0.2409], ["Nd", "2b", 0.75, 0.25, 0.5], ["Ta", "2c", 0.25, 0.25, 0.7431], ["O", "2c", 0.25, 0.25, 0.9664], ["O", "8j", 0.0201, 0.0201, 0.6726]], "relaxed_in": "r²SCAN", "starting_structure": "a calculated one from the Materials Project"}, "ground_state": {"method": "r²SCAN", "program": "our DFT code", "energy_above_hull_meV_per_atom": 0, "magnetic_order_without_4f_moments": "none"}, "run_times": {"this_property": ["Our DFT code, r²SCAN relaxation in a fixed cell for the elastic constants, 4 runs (18 atoms, 64 k-points): from 13 s (5 steps) to 21 s (6 steps) on 16 vCPUs (AMD EPYC), summing to 63 s.", "Our DFT code, r²SCAN relaxation in a fixed cell for the elastic constants (18 atoms, 64 k-points, 1 step): 16 s on 4 vCPUs (AMD EPYC).", "Together these used 18 vCPU-minutes."]}}